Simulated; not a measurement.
{"formula": "MgSnO3", "space_group": "R-3", "property": "point defect", "of": {"defect": "O vacancy"}, "method": {"name": "HSE06 supercell at one k-point, with the atoms held where r²SCAN left them after a search in PBEsol, and corrected for its size", "program": "VASP 6.6.1, with our DFT code for the band gap and the permittivities, and pydefect 0.10.1 for the correction", "known_error": "Seven anion vacancies' levels were 0.5 eV from measured ones on average."}, "notes": ["Charges from +2 to 0 were calculated, in a supercell of 80 atoms whose images lie 10.5 Å apart. There, at one mean-value k-point, away from Γ, VASP relaxed six defect structures with PBEsol, and then, with r²SCAN, the best at each charge that the defect held. A relaxation stops, often at its first step in the second functional, once it is predicted to gain under 4 meV more in the first or 8 meV in the second, and that gain is counted. One that runs out of steps may have up to 50 meV left. The size correction (after Kumagai and Oba) uses a static permittivity of 9.7 to 10.4 by axis.", "VASP then ran HSE06 on three of the defect's structures and on the perfect cell, with the atoms held. Those are the states that were stable in r²SCAN or might become so, and the hybrid hasn't tested any other charge. The valence-band top is the perfect cell's highest level, moved by r²SCAN's step from its k-point to the true top, and the gap of 4.5 eV is HSE06's by our DFT code. These values leave out spin–orbit coupling, which hardly changes the ground state's gap.", "The remaining notes are on the crystal's structure and ground state.", "The gap in r²SCAN is typically 20 to 30% too narrow, by our tests."], "caution": "Some of these results are doubtful; see the notes after them.", "structure": {"cell": {"a": 5.265, "c": 14.102}, "sites": [["Mg", "6c", 0, 0, 0.1435], ["Sn", "6c", 0, 0, 0.3523], ["O", "18f", 0.0056, 0.3031, 0.2512]], "relaxed_in": "r²SCAN", "starting_structure": "a calculated one from the Materials Project"}, "values": {"host_band_gap_eV": 4.51, "stable_charges": [2, 1, 0], "further_charges_may_be_stable": true, "transition_levels": [{"charges": "+2/+1", "above_valence_band_eV": 2.54, "below_conduction_band_eV": 1.98}, {"charges": "+1/0", "above_valence_band_eV": 2.79, "below_conduction_band_eV": 1.72}]}, "ground_state": {"method": "r²SCAN", "program": "our DFT code", "energy_above_hull_meV_per_atom": 9, "magnetic_order": "none"}, "notes_on_the_results": {"notes": ["As the Fermi level rises through the gap, the defect's charge goes from +2 to +1, then 0. (+2/+1) lies 2.54 eV above the valence-band top and 1.98 eV below the conduction-band bottom. (+1/0) lies 2.79 eV above the valence-band top and 1.72 eV below the conduction-band bottom. No negative state was found to be stable in the gap.", "Counting from the valence-band top, the study from r²SCAN's energies, in the same gap, has (+2/+1) at 2.44 eV; (+1/0) at 2.79 eV.", "At a charge of +2, its 2 nearest Sn (at first 2.03 to 2.13 Å away) move about 0.25 Å outwards, and its 2 nearest Mg (at first 2.06 to 2.19 Å away) move about 0.25 Å outwards. At a charge of +1, with one unpaired electron and 50% of the atoms' spin on one Sn and one O, its 2 nearest Sn (at first 2.03 to 2.13 Å away) move about 0.05 Å outwards, and its 2 nearest Mg (at first 2.06 to 2.19 Å away) move about 0.2 Å outwards. At a charge of 0, its 2 nearest Sn (at first 2.03 to 2.13 Å away) move by up to 0.2 Å inwards, and its 2 nearest Mg (at first 2.06 to 2.19 Å away) move about 0.15 Å outwards.", "No run was made at a negative charge, since the search stops where PBEsol shows no level of the defect's own for more electrons, so such a state isn't ruled out.", "HSE06 often makes so wide a gap too narrow, by a few tenths of an eV or, in the widest, by over 2 eV, so levels may lie further from one edge or both than is given, and one just inside the true gap may be missed."]}, "run_times": {"this_property": ["Our DFT code, r²SCAN single point (10 atoms, 98 k-points): 7 s on 4 vCPUs (Intel Xeon Platinum 8259CL).", "Our DFT code, HSE06 single point with band energies (10 atoms, 4×4×4 k-mesh, bands at 2 k-points): 11 s on 16 vCPUs (AMD EPYC).", "Our DFT code, r²SCAN single point with band energies (10 atoms, 196 k-points, bands at 4 k-points): 7 s on 4 vCPUs (Intel Xeon Platinum 8488C).", "Our DFT code, r²SCAN DFPT Γ-point phonons, permittivity and Born charges with their ground state (10 atoms, 98 k-points, further k-points of its own for the field's response): 9 s on 16 vCPUs (AMD EPYC).", "pydefect, finite-size charge corrections, 8 runs: 2 to 4 s each on 4 vCPUs, summing to 24 s.", "Its runs, timed or not, include those on the perfect crystal, and the semilocal search for the defect's structures."]}}